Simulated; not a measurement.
{"formula": "Ga2SnCl8", "space_group": "C2/m", "property": "effective masses", "method": {"name": "r²SCAN+rVV10 without spin–orbit coupling or phonons, as the bare bands' conductivity masses, averaged over each edge's carriers at 300 K", "program": "The DFT code and BoltzTraP2 26.3.1", "known_error": "We have no test on bands as narrow as its holes', whose masses depend strongly on the functional, and whose real carriers often hop as small polarons, while in our tests the electrons' masses of 12 semiconductors were 8% off HSE06's."}, "notes": ["A carrier's mass is the harmonic mean over directions.", "The distance to the next band is the least at one k-point, among the states within 0.1 eV of the edge.", "Spin–orbit coupling on its heavy atoms can change the masses markedly.", "Coordinates of k are in the reciprocal axes of the conventional cell.", "The remaining notes are on the crystal's structure and ground state.", "The gap of a halide in r²SCAN+rVV10 is typically 25 to 35% too narrow, by our tests."], "caution": "The crystal's structure or ground state is in some doubt; see the notes after the results.", "values": {"electron_mass_mₑ": 1.7, "electron_masses_by_direction_mₑ": {"at 6° from [101]": 1.0, "at 23° from c": 1.8, "along b": 4.4}, "electron_density_of_states_mass_mₑ": 4.0, "effective_density_of_conduction_states_at_300_K_per_cm3": 2e+20, "conduction_bottom_at": "near k = (0, 0.13, 0.5)", "distance_to_the_next_conduction_band_eV": 0.0, "hole_mass_mₑ": 3.9, "hole_masses_by_direction_mₑ": {"at 10° from [101]": 2.8, "at 24° from [10−1]": 3.3, "along b": 9.9}, "hole_density_of_states_mass_mₑ": 6.6, "effective_density_of_valence_states_at_300_K_per_cm3": 4.2e+20, "valence_top_at": "zone-boundary point k = (1, 0, −0.5)", "distance_to_the_next_valence_band_eV": 0.72}, "structure": {"cell": {"a": 12.596, "b": 7.322, "c": 6.787, "beta": 103.71}, "sites": [["Ga", "4i", 0.2033, 0, 0.6799], ["Sn", "2a", 0, 0, 0], ["Cl", "4i", 0.1761, 0, 0.3453], ["Cl", "4i", 0.3774, 0, 0.7898], ["Cl", "8j", 0.1169, 0.2325, 0.7762]], "relaxed_in": "r²SCAN+rVV10", "starting_structure": "a calculated one, made by putting other elements into a structure from the Materials Project or the Crystallography Open Database and relaxing it with the learned potential PET-OMat"}, "ground_state": {"method": "r²SCAN+rVV10", "program": "dft", "energy_above_hull_meV_per_atom": 26, "magnetic_order": "none"}, "notes_on_the_results": {"notes": ["The remaining notes are on the crystal's structure and ground state.", "The crystal's relaxation moved far from the starting structure.", "The crystal lies 26 meV per atom above another structure of this formula, one from Alexandria in space group C2/c."]}, "run_times": {"this_property": ["r²SCAN+rVV10 single point with band energies, 6 runs (11 atoms, 48 k-points): from 8 s (bands at 55 k-points) to 25 s (bands at 320 k-points) on 16 vCPUs (Intel Xeon), summing to 97 s.", "r²SCAN+rVV10 single point with band energies (11 atoms, 48 k-points, bands at 2 k-points): 11 s on 4 vCPUs (Intel Xeon).", "BoltzTraP2, band interpolation and Boltzmann transport (11 atoms, 3 bands, 686 irreducible k-points): 30 s on 4 vCPUs (AMD EPYC).", "Together these used 29 vCPU-minutes."]}}